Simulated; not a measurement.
{"formula": "AgAu5", "space_group": "P4/mmm", "property": "plasma frequency and Fermi velocity", "method": {"name": "r²SCAN", "program": "The DFT code and BoltzTraP2 26.3.1", "known_error": "In our tests on 28 metals, its plasma frequencies missed the measured ones by 13% in the median and were mostly too high, most of all in the magnets Fe and FeSn, at 1.7 and 2.6 times the measured."}, "notes": ["BoltzTraP2 interpolated the bands from 459 irreducible k-points. The sums over the Fermi surface are at 300 K, without spin–orbit coupling. The plasma frequency is Drude's, unscreened. All electrons are taken to have one mean free path λ, which isn't calculated. Correlations that make electrons heavier are left out."], "structure": {"cell": {"a": 2.907, "c": 12.415}, "sites": [["Ag", "1a", 0, 0, 0], ["Au", "1d", 0.5, 0.5, 0.5], ["Au", "2g", 0, 0, 0.3332], ["Au", "2h", 0.5, 0.5, 0.1654]], "relaxed_in": "r²SCAN", "starting_structure": "a calculated one from the Alexandria database"}, "values": {"plasma_frequency_eV": 8.49, "rms_fermi_velocity_1e5_m_per_s": 13.5, "resistivity_times_mean_free_path_1e-16_ohm_m2": 9.57, "lowest_plasma_frequency_eV": 8.02, "highest_plasma_frequency_eV": 8.73, "resistivity_times_mean_free_path_along_best_axis_1e-16_ohm_m2": 9.06, "resistivity_times_mean_free_path_along_worst_axis_1e-16_ohm_m2": 10.8}, "ground_state": {"method": "r²SCAN", "program": "dft", "energy_above_hull_meV_per_atom": 15, "magnetic_order": "none"}, "notes_on_the_results": {"notes": ["The plasma frequency is 8.73 eV in the ab plane and 8.02 along c, with a root mean square of 8.49. On their own k-mesh, these sums have 0.26 states per eV and atom at the Fermi level.", "The resistivity times λ is 9.06 × 10⁻¹⁶ Ω m² in the ab plane and 10.8 along c, with a harmonic mean of 9.57."]}, "run_times": {"this_property": ["r²SCAN single point with band energies, 4 runs (6 atoms, 392 k-points): from 12 s (bands at 84 k-points) to 39 s (bands at 320 k-points) on 4 vCPUs (Intel Xeon), summing to 1.8 min.", "r²SCAN single point with band energies (6 atoms, 392 k-points, bands at 459 k-points): 12 s on 16 vCPUs (Intel Xeon).", "BoltzTraP2, band interpolation and Boltzmann transport, 3 runs (6 atoms, 6 bands): from 10 s (459 irreducible k-points) to 15 s (84 irreducible k-points) on 4 vCPUs, summing to 38 s.", "Together these used 13 vCPU-minutes."]}}